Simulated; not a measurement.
{"formula": "C14H14N4O7", "space_group": "P2_1", "property": "Bader charges", "method": {"name": "r²SCAN+rVV10, with Bader's analysis of the density", "program": "our DFT code", "known_error": "In our tests on over 100 crystals, our DFT code's and VASP's mean charges of an element differed by 0.01 e in the median, and by about 0.3 e at most, in perchlorates, where our DFT code's match a calculation with all the electrons."}, "notes": ["Sites are numbered by element in the order of the structure's list, and are given only where an element's atoms differ by 0.05 e or more.", "A Bader charge is not an oxidation state: in a salt it's usually smaller, and in an alloy it also counts how the atoms share the space.", "Our own script averages the atoms' charges, and gives any maximum of the density on a bond between two like atoms of a non-metal or metalloid to those atoms."], "caution": "The crystal's structure or ground state is in some doubt; see the notes after the results.", "structure": {"cell": {"a": 6.229, "b": 7.795, "c": 15.192, "beta": 89.55}, "sites": [["C", "2a", 0.0365, 0.0022, 0.3183], ["C", "2a", 0.0551, 0.3087, 0.2671], ["C", "2a", 0.0862, 0.8397, 0.2653], ["C", "2a", 0.1372, 0.8543, 0.6777], ["C", "2a", 0.1426, 1, 0.4088], ["C", "2a", 0.2511, 0.8367, 0.9284], ["C", "2a", 0.2501, 0.6852, 0.9783], ["C", "2a", 0.2533, 0.9942, 0.969], ["C", "2a", 0.2602, -0.003, 0.0614], ["C", "2a", 0.256, 0.6866, 0.0705], ["C", "2a", 0.2662, 0.8434, 0.1107], ["C", "2a", 0.2797, 0.8888, 0.2059], ["C", "2a", 0.2889, 0.0885, 0.2062], ["C", "2a", 0.3467, 0.1547, 0.5115], ["H", "2a", 0.0486, 0.3099, 0.7772], ["H", "2a", 0.0974, 0.8523, 0.6078], ["H", "2a", 0.1361, 0.5103, 0.6691], ["H", "2a", 0.1186, 0.7285, 0.3065], ["H", "2a", 0.1896, 0.9826, 0.6957], ["H", "2a", 0.2693, 0.7642, 0.6876], ["H", "2a", 0.2496, 0.8281, 0.8575], ["H", "2a", 0.2217, 0.1871, 0.5591], ["H", "2a", 0.2527, 0.1122, 0.9316], ["H", "2a", 0.273, 0.2579, 0.0936], ["H", "2a", 0.2552, 0.5689, 0.1081], ["H", "2a", 0.4647, 0.2569, 0.5072], ["H", "2a", 0.4396, 0.1386, 0.2321], ["H", "2a", 0.4234, 0.0342, 0.5292], ["O", "2a", 0.1201, 0.8811, 0.4593], ["O", "2a", 0.1598, 0.4163, 0.2257], ["O", "2a", 0.2401, 0.3909, 0.9772], ["O", "2a", 0.257, 0.524, 0.8521], ["O", "2a", 0.2528, 0.1421, 0.4252], ["O", "2a", 0.4385, 0.1864, 0.7804], ["O", "2a", 0.4685, 0.3829, 0.6805], ["N", "2a", 0.1086, 0.1399, 0.2615], ["N", "2a", 0.2487, 0.5254, 0.9339], ["N", "2a", 0.2651, 0.135, 0.1148], ["N", "2a", 0.4783, 0.8134, 0.2506]], "relaxed_in": "r²SCAN+rVV10", "starting_structure": "a measured one from the Crystallography Open Database"}, "values": {"mean_charges_e": {"C": 0.41, "H": 0.12, "O": -0.81, "N": -0.44}, "charges_of_unlike_sites_e": {"C1": 0.38, "C2": 1.5, "C3": 0.01, "C4": -0.07, "C5": 1.67, "C6": 0.01, "C7": 0.31, "C8": 0.02, "C9": 0.49, "C10": 0.04, "C11": 0.01, "C12": 0.24, "C13": 0.75, "C14": 0.42, "H1": 0.1, "H2": 0.1, "H3": 0.11, "H4": 0.08, "H5": 0.07, "H6": 0.03, "H7": 0.1, "H8": 0.08, "H9": 0.13, "H10": 0.5, "H11": 0.16, "H12": 0.07, "H13": 0.1, "H14": 0.05, "O1": -1.24, "O2": -1.24, "O3": -0.54, "O4": -0.55, "O5": -1.15, "O6": -0.45, "O7": -0.51, "N1": -1.25, "N2": 0.26, "N3": -1.27, "N4": 0.49}, "mean_basin_volumes_Å3": {"C": 8.1, "H": 5.9, "O": 16.1, "N": 8.8}}, "ground_state": {"method": "r²SCAN+rVV10", "program": "our DFT code", "energy_above_hull_meV_per_atom": 372, "magnetic_order": "none"}, "notes_on_the_results": {"notes": ["The basins leave out 6% of the cell, where the density is under 0.001 electrons per bohr³.", "The remaining notes are on the crystal's structure and ground state.", "In our tests on crystals of molecules, so narrow a gap in r²SCAN+rVV10 was typically 25 to 40% narrower than HSE06's, which may itself be too narrow."]}, "run_times": {"this_property": ["Our DFT code, r²SCAN+rVV10 single point with Bader charges (78 atoms, 60 k-points): 1.8 min on 16 vCPUs (Intel Xeon)."]}}